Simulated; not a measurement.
{"formula": "K2Al(SO4)F3", "space_group": "Pbcn", "property": "relaxed structure and formation energy", "method": {"name": "r²SCAN", "program": "dft", "known_error": "On oxides and halides in our tests, it missed measured formation enthalpies by 0.07 eV per atom and volumes by 1% on average. Its competing phases and elements may have used any of our builds. Put on one zero, their energies agreed within 0.13 meV per atom in nine of ten, but about one magnetic run in fifty ended in another state."}, "notes": ["A learned potential took the relaxation's first steps, and DFT finished it. No distortion of lower symmetry was looked for, except any that an order of spins or orbitals brings, so the crystal may be unstable against one.", "The hull is built from a list of measured and predicted phases of these elements, in the same method. Most of those were relaxed by a learned potential and then loosely by DFT, which in a few left the potential's cell as it was.", "A label such as O1 counts that element's sites, in the structure's order.", "Our list of phases has no other structure of this formula, so none was compared.", "The gap in r²SCAN is typically 20 to 30% too narrow, by our tests."], "structure": {"cell": {"a": 10.84, "b": 8.343, "c": 6.842}, "sites": [["K", "8d", 0.1971, 0.3214, 0.1989], ["Al", "4a", 0, 0, 0], ["S", "4c", 0, 0.69, 0.25], ["O", "8d", 0.0538, 0.2033, 0.5938], ["O", "8d", 0.1004, 0.405, 0.8309], ["F", "4c", 0, 0.0852, 0.25], ["F", "8d", 0.1565, 0.0543, 0.9764]], "relaxed_in": "r²SCAN", "before_relaxation": {"source": "a measured one from the Crystallography Open Database", "space_group": "Pbcn", "cell": {"a": 10.81, "b": 8.336, "c": 6.822}, "sites": [["K", "8d", 0.1957, 0.3231, 0.2009], ["Al", "4a", 0, 0, 0], ["S", "4c", 0, 0.6895, 0.25], ["O", "8d", 0.0528, 0.2042, 0.5936], ["O", "8d", 0.1002, 0.405, 0.8301], ["F", "4c", 0, 0.084, 0.25], ["F", "8d", 0.1562, 0.0526, 0.9773]]}}, "values": {"formation_energy_eV_per_atom": -2.729, "energy_above_hull_meV_per_atom": 0, "cohesive_energy_eV_per_atom": 4.75, "band_gap_eV": 6.83, "gap_is_direct": true, "least_direct_gap_eV": 6.83, "density_g_per_cm3": 2.77, "volume_Å3_per_atom": 14.06, "magnetic_order": "none", "dimensions_of_bonding": 3, "is_polar": false, "nearest_neighbours_Å": {"S–O": 1.46, "Al–F": 1.76, "K–O": 2.67}, "neighbours": {"K": "5 O at 2.67 to 3.27 Å and 4 F (1 at 2.68, 1 at 2.73 and 2 at 2.93 Å) [1 more O at 3.52 Å]", "Al": "4 F (2 at 1.76 and 2 at 1.85 Å) and 2 O at 1.90 Å [AlF₄O₂ octahedron]", "S": "4 O (2 at 1.46 and 2 at 1.51 Å)", "O1": "1 S at 1.51 Å, 1 Al at 1.90 Å (S–O–Al 130°) and 2 K at 2.80 and 3.27 Å", "O2": "1 S at 1.46 Å and 3 K (1 at 2.67, 1 at 2.82 and 1 at 3.03 Å)", "F1": "2 Al at 1.85 Å (135° apart) and 2 K at 2.93 Å", "F2": "1 Al at 1.76 Å and 3 K (1 at 2.68, 1 at 2.73 and 1 at 2.93 Å)"}, "shortest_distances_of_other_pairs_Å": {"Al–Al": 3.42, "K–S": 3.48, "K–Al": 3.69, "K–K": 3.8}, "lowest_mixture_of_other_formulas": [{"formula": "K2SO4", "space_group": "Pnma", "share_of_atoms": 0.636, "formation_energy_eV_per_atom": -2.047, "structure_is_from": "the Materials Project"}, {"formula": "AlF3", "space_group": "R-3c", "share_of_atoms": 0.364, "formation_energy_eV_per_atom": -3.87, "structure_is_from": "the Materials Project"}], "energy_above_that_mixture_meV_per_atom": -19}, "measured": ["Measured at an unlisted temperature: a = 10.810 Å, b = 8.336 Å and c = 6.822 Å (Demartin et al., The Canadian Mineralogist, 2008; COD 9010673). The relaxed volume is 0.7% larger. In the measured cell, the relaxed fractional coordinates put every atom within 0.03 Å of its measured place.", "Measured: volume 13.97 Å³/atom (diffraction)."], "notes_on_the_results": {"notes": ["Through its 2 O and 4 F, Al shares corners with 2 Al (Al–F–Al 135°) and 2 S. Through its 4 O, S shares corners with 2 Al. That count leaves out K.", "The formation energy is relative to bcc K, fcc Al, orthorhombic S₈, O₂ molecules and F₂ molecules.", "The relaxed crystal is itself among the listed phases, one from the Materials Project, and the Materials Project or the COD lists a sample in its space group.", "No moments survive from a start with parallel spins.", "The band gap is direct, at Γ."]}, "run_times": {"relaxation_and_ground_state": ["The learned potential PET-MAD, first guess at the structure, which DFT may not use (44 atoms): 24 s on 4 vCPUs (AMD EPYC).", "r²SCAN single point, 2 runs (44 atoms): 12 s (24 k-points, spin-polarised) and 17 s (72 k-points) on 16 vCPUs (AMD EPYC).", "r²SCAN relaxation (44 atoms, 24 k-points, 6 steps): 19 s on 16 vCPUs (AMD EPYC).", "r²SCAN single point with band energies, 2 runs (44 atoms, 24 k-points): 17 s (bands at 11 k-points) and 27 s (bands at 55 k-points) on 16 vCPUs (AMD EPYC).", "Together these used 26 vCPU-minutes."]}}